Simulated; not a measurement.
{"formula": "Ge2BrCl3", "space_group": "C2/m", "property": "band gap", "method": {"name": "HSE06, without phonons or spin–orbit coupling, but for the values that name the coupling", "program": "dft", "known_error": "In our tests on 31 oxides and halides of Zn, Cd, Ga, In, Ge, Sn or Sb, HSE06's gap was nearly always narrower than the measured one, by 0.55 eV on average."}, "notes": ["Coordinates of k are in the reciprocal axes of the conventional cell."], "structure": {"cell": {"a": 17.23, "b": 3.848, "c": 12.162, "beta": 122.25}, "sites": [["Ge", "4i", 0.1366, 0, 0.3753], ["Ge", "4i", 0.365, 0, 0.1232], ["Br", "4i", 0.0826, 0, 0.6986], ["Cl", "4i", 0.2175, 0, 0.088], ["Cl", "4i", 0.2855, 0, 0.4141], ["Cl", "4i", 0.4103, 0, 0.7854]], "relaxed_in": "r²SCAN+rVV10", "starting_structure": "a calculated one from the Alexandria database"}, "values": {"band_gap_eV": 3.43, "gap_type": "direct", "valence_top_at": "zone-boundary point k = (1, 0, 0)", "conduction_bottom_at": "zone-boundary point k = (1, 0, 0)", "least_direct_gap_eV": 3.43, "band_gap_with_spin_orbit_eV": 3.42}, "ground_state": {"method": "r²SCAN+rVV10", "program": "dft", "energy_above_hull_meV_per_atom": 50, "band_gap_eV": 2.81, "magnetic_order": "none"}, "notes_on_the_results": {"notes": ["The gap with spin–orbit coupling is HSE06's, less the 0.01 eV that the coupling takes from the gap in r²SCAN on this structure.", "The remaining notes are on the crystal's structure and ground state.", "Another structure of this formula, one from our own calculations in space group Pmn2_1, lies 34 meV per atom below the crystal."]}, "run_times": {"this_property": ["HSE06 single point with band energies (12 atoms, 36 k-points, bands at 4 k-points): 24 s on 16 vCPUs (Intel Xeon).", "r²SCAN single point, 2 runs (12 atoms): 9 s (36 k-points) and 16 s (120 k-points) on 4 vCPUs (Intel Xeon).", "r²SCAN single point with band energies (12 atoms, 36 k-points, bands at 60 k-points): 10 s on 16 vCPUs (Intel Xeon).", "r²SCAN single point with band energies (12 atoms, 36 k-points, bands at 5 k-points): 8 s on 4 vCPUs (Intel Xeon).", "r²SCAN+SOC single point with band energies (12 atoms, 36 k-points, with a search for the band edges over many further k-points): 15 s on 16 vCPUs (Intel Xeon).", "Together these used 15 vCPU-minutes.", "Of these, the runs added for a study of the band edges with spin–orbit coupling (methods run: r²SCAN, r²SCAN+SOC) used 8.9 vCPU-minutes.", "A calculation may also rest on runs that weren't added for it."]}}